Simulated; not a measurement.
{"series": "Core levels after adsorption of the fluoromethanes on bare monoclinic HfO₂(-111)", "what_changes": "the number of F", "about": "These values are gathered from the members' own records, and the series may have further members that aren't given here. A pair of members is compared in the methods that have both. The methods disagree on it if two put it in opposite orders, each by more than any stated margin, and it's otherwise too close to tell if one is within that margin. Signs are counted likewise. A percentage is null where the mean size is within the margin. Agreement between methods doesn't show that they're right.", "quantities": [{"quantity": "F 1s binding energy from the clean face's vacuum level, in eV", "methods_and_checks": ["Plane-wave PAW DFT in VASP 6.6.1, as the difference of total energies with and without a core hole, corrected on a surface for the hole's periodic images. Each functional takes the same structure, which r²SCAN+rVV10 in our DFT code relaxed, mostly from a learned potential's proposal. Each element's binding energies are tied to one measured line, so the functionals' agreement on their size shows little, and it's their changes between members that test them. The runs have a frozen core, and on our test molecules r²SCAN's 2p shifts of Al, Si, P and S were on average 6 to 7% larger than all-electron PySCF's, by up to 0.6 eV, and some metals' were off by as large a share or more. A small shift whose initial- and final-state parts nearly cancel can be off by a larger one. A member with unlike atoms of an element gives the sort that its note names. Unless the quantity names an element, that atom can be of another element from one member to the next, as the one that binds comes first. Outside metals each face has its own zero, its vacuum level, so a change of binding energy between faces includes that of their potentials, and spectra wouldn't show it as it stands. Members can differ in their site and coverage, and their own records have the known errors."], "members": [{"member": "CHF3", "note": "1s of F in CHF3, bonded to C, and to Hf of the surface; its sort is unchecked against measurements", "r²SCAN": 693.83, "HSE06": 693.83, "PBEsol": 693.73}, {"member": "CF4", "note": "1s of F in CF4, bonded to C, and to Hf of the surface; its sort is unchecked against measurements", "r²SCAN": 694.86, "HSE06": 694.88, "PBEsol": 694.7}], "agreement": {"margin": 0.1, "all methods": {"on_each_member's_sign": {"agree": 2, "disagree": 0}, "on_each_pair's_order": {"agree": 1, "disagree": 0}}, "HSE06 against r²SCAN": {"on_each_member's_sign": {"agree": 2, "disagree": 0}, "on_each_pair's_order": {"agree": 1, "disagree": 0}, "mean_difference": 0.01, "mean_absolute_difference_as_percent_of_the_mean_size": 0.0, "mean_absolute_difference_in_changes_between_members_as_percent_of_their_mean_size": 1.9}, "PBEsol against r²SCAN": {"on_each_member's_sign": {"agree": 2, "disagree": 0}, "on_each_pair's_order": {"agree": 1, "disagree": 0}, "mean_difference": -0.13, "mean_absolute_difference_as_percent_of_the_mean_size": 0.0, "mean_absolute_difference_in_changes_between_members_as_percent_of_their_mean_size": 5.8}}}, {"quantity": "shift of the named atom's line from the free molecule's, in eV", "methods_and_checks": ["Plane-wave PAW DFT in VASP 6.6.1, as the difference of total energies with and without a core hole, corrected on a surface for the hole's periodic images. Each functional takes the same structure, which r²SCAN+rVV10 in our DFT code relaxed, mostly from a learned potential's proposal. Each element's binding energies are tied to one measured line, so the functionals' agreement on their size shows little, and it's their changes between members that test them. The runs have a frozen core, and on our test molecules r²SCAN's 2p shifts of Al, Si, P and S were on average 6 to 7% larger than all-electron PySCF's, by up to 0.6 eV, and some metals' were off by as large a share or more. A small shift whose initial- and final-state parts nearly cancel can be off by a larger one. A member with unlike atoms of an element gives the sort that its note names. Unless the quantity names an element, that atom can be of another element from one member to the next, as the one that binds comes first. Outside metals each face has its own zero, its vacuum level, so a change of binding energy between faces includes that of their potentials, and spectra wouldn't show it as it stands. Members can differ in their site and coverage, and their own records have the known errors."], "members": [{"member": "CHF3", "note": "1s of F in CHF3, bonded to C, and to Hf of the surface; counted from free CHF3's F bonded to C; its sort is unchecked against measurements", "r²SCAN": -0.72, "HSE06": -0.74, "PBEsol": -0.82}, {"member": "CF4", "note": "1s of F in CF4, bonded to C, and to Hf of the surface; counted from free CF4's F bonded to C; its sort is unchecked against measurements", "r²SCAN": -0.53, "HSE06": -0.54, "PBEsol": -0.63}], "agreement": {"margin": 0.1, "all methods": {"on_each_member's_sign": {"agree": 2, "disagree": 0}, "on_each_pair's_order": {"agree": 1, "disagree": 0}}, "HSE06 against r²SCAN": {"on_each_member's_sign": {"agree": 2, "disagree": 0}, "on_each_pair's_order": {"agree": 1, "disagree": 0}, "mean_difference": -0.015, "mean_absolute_difference_as_percent_of_the_mean_size": 2.4, "mean_absolute_difference_in_changes_between_members_as_percent_of_their_mean_size": 5.3}, "PBEsol against r²SCAN": {"on_each_member's_sign": {"agree": 2, "disagree": 0}, "on_each_pair's_order": {"agree": 1, "disagree": 0}, "mean_difference": -0.1, "mean_absolute_difference_as_percent_of_the_mean_size": 16.0, "mean_absolute_difference_in_changes_between_members_as_percent_of_their_mean_size": 0.0}}}, {"quantity": "C 1s binding energy from the clean face's vacuum level, in eV", "methods_and_checks": ["Plane-wave PAW DFT in VASP 6.6.1, as the difference of total energies with and without a core hole, corrected on a surface for the hole's periodic images. Each functional takes the same structure, which r²SCAN+rVV10 in our DFT code relaxed, mostly from a learned potential's proposal. Each element's binding energies are tied to one measured line, so the functionals' agreement on their size shows little, and it's their changes between members that test them. The runs have a frozen core, and on our test molecules r²SCAN's 2p shifts of Al, Si, P and S were on average 6 to 7% larger than all-electron PySCF's, by up to 0.6 eV, and some metals' were off by as large a share or more. A small shift whose initial- and final-state parts nearly cancel can be off by a larger one. A member with unlike atoms of an element gives the sort that its note names. Unless the quantity names an element, that atom can be of another element from one member to the next, as the one that binds comes first. Outside metals each face has its own zero, its vacuum level, so a change of binding energy between faces includes that of their potentials, and spectra wouldn't show it as it stands. Members can differ in their site and coverage, and their own records have the known errors."], "members": [{"member": "CHF3", "note": "1s of C in CHF3, bonded to H and 3 F; its own record has a doubt; its sort is unchecked against measurements. Its energy was slow to settle, probably as electrons drifted into a level that the hole pulls down, so every functional's value may include some or all of that transfer.", "HSE06": 298.18, "PBEsol": 297.65}, {"member": "CF4", "note": "1s of C in CF4, bonded to 4 F; its own record has a doubt; its sort is unchecked against measurements. Its energy was slow to settle, probably as electrons drifted into a level that the hole pulls down, so every functional's value may include some or all of that transfer.", "HSE06": 301.62, "PBEsol": 300.89}]}, {"quantity": "shift from the substrate's own line, of a surface atom that the species has changed, in eV", "methods_and_checks": ["Plane-wave PAW DFT in VASP 6.6.1, as the difference of total energies with and without a core hole, corrected on a surface for the hole's periodic images. Each functional takes the same structure, which r²SCAN+rVV10 in our DFT code relaxed, mostly from a learned potential's proposal. Each element's binding energies are tied to one measured line, so the functionals' agreement on their size shows little, and it's their changes between members that test them. The runs have a frozen core, and on our test molecules r²SCAN's 2p shifts of Al, Si, P and S were on average 6 to 7% larger than all-electron PySCF's, by up to 0.6 eV, and some metals' were off by as large a share or more. A small shift whose initial- and final-state parts nearly cancel can be off by a larger one. A member with unlike atoms of an element gives the sort that its note names. Unless the quantity names an element, that atom can be of another element from one member to the next, as the one that binds comes first. Outside metals each face has its own zero, its vacuum level, so a change of binding energy between faces includes that of their potentials, and spectra wouldn't show it as it stands. Members can differ in their site and coverage, and their own records have the known errors."], "members": [{"member": "CHF3", "note": "4f7/2 of surface Hf bonded to 6 O, and to F of the species; its sort is unchecked against measurements", "r²SCAN": 0.3, "HSE06": 0.33, "PBEsol": 0.29}, {"member": "CF4", "note": "4f7/2 of surface Hf bonded to 6 O, and to F of the species; its sort is unchecked against measurements", "r²SCAN": 0.29, "HSE06": 0.33, "PBEsol": 0.29}], "agreement": {"margin": 0.1, "all methods": {"on_each_member's_sign": {"agree": 2, "disagree": 0}, "on_each_pair's_order": {"agree": 0, "disagree": 0, "too_close_to_tell": 1}}, "HSE06 against r²SCAN": {"on_each_member's_sign": {"agree": 2, "disagree": 0}, "on_each_pair's_order": {"agree": 0, "disagree": 0, "too_close_to_tell": 1}, "mean_difference": 0.035, "mean_absolute_difference_as_percent_of_the_mean_size": 11.9, "mean_absolute_difference_in_changes_between_members_as_percent_of_their_mean_size": null}, "PBEsol against r²SCAN": {"on_each_member's_sign": {"agree": 2, "disagree": 0}, "on_each_pair's_order": {"agree": 0, "disagree": 0, "too_close_to_tell": 1}, "mean_difference": -0.005, "mean_absolute_difference_as_percent_of_the_mean_size": 1.7, "mean_absolute_difference_in_changes_between_members_as_percent_of_their_mean_size": null}}}]}